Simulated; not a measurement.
{"formula": "Ti0.5Hf0.5P2", "space_group": "Pnma", "property": "random alloy", "of": {"alloy": "Ti1-xHfxP2", "x": 0.5}, "method": {"name": "r²SCAN on a special quasirandom cell of 60 atoms, at 0 K and without the entropy of mixing", "program": "The DFT code, and icet 4.0 for the arrangement", "known_error": "We have no test on such alloys, and in our tests on eight alloys of two metals, the mixing energy missed the measured or fitted one by 17 meV per atom on average, and by 48 in Cu–Au."}, "notes": ["Neither end member was found to have moments, and the cell was calculated without spin.", "The distances are means over each shared site's 9 nearest atoms.", "The formation energy is relative to hcp Hf, ω-Ti (lower in r²SCAN than its usual form) and black P (measured enthalpies usually start from red P or else from white P, which lies higher)."], "structure": {"cell": {"a": 6.333, "b": 3.433, "c": 8.486}, "sites": [[{"Ti": 0.5, "Hf": 0.5}, "4c", 0.2265, 0.25, 0.1644], ["P", "4c", 0.0911, 0.25, 0.8587], ["P", "4c", 0.1151, 0.25, 0.4602]], "relaxed_in": "r²SCAN", "starting_structure": "one between the relaxed TiP2 and HfP2, both begun in the structure of TiP2, which is a calculated one from the Materials Project"}, "values": {"mixing_energy_meV_per_atom": 22.6, "interaction_parameter_eV_per_shared_site": 0.272, "formation_energy_eV_per_atom": -0.925, "density_g_per_cm3": 6.31, "volume_Å3_per_atom": 15.37, "volume_above_vegards_law_percent": 0.6, "mean_nearest_neighbour_distances_Å": {"Ti–P": 2.63, "Hf–P": 2.68}}, "ground_state": {"method": "r²SCAN", "program": "dft", "energy_above_hull_meV_per_atom": 26}, "notes_on_the_results": {"notes": ["Among measured and predicted phases the hull is of TiP2 (Pnma) and HfP2 (I4/mcm), and lies 3 meV per atom below the end members in this structure, from which the mixing energy is taken.", "The mixing energy takes the end members on the cell's own k-points, and would be 22.7 meV per atom with them on their usual meshes. In our tests on small cells of metals, the k-points left errors of up to 4 meV per atom in the mixing energy.", "The structure is the supercell's average, in TiP2's symmetry, and the atoms lie up to 0.09 Å from its sites. A learned potential took the relaxation's first steps, and DFT finished it."]}, "run_times": {"this_property": ["r²SCAN single point, 5 runs (12 atoms): from 9 s (60 k-points, spin-polarised) to 18 s (528 k-points) on 4 vCPUs, summing to 65 s.", "r²SCAN relaxation (12 atoms, 240 k-points, 6 steps): 23 s on 4 vCPUs (Intel Xeon Platinum 8375C).", "r²SCAN single point with band energies, 2 runs (12 atoms, 270 k-points): 10 s (bands at 20 k-points) and 25 s (bands at 246 k-points) on 4 vCPUs (Intel Xeon 6975P-C).", "r²SCAN single point with band energies (12 atoms, 270 k-points, bands at 723 k-points): 3 s on one H100 GPU.", "The learned potential PET-MAD, first guess at the structure, which DFT may not use (12 atoms): 12 s on 4 vCPUs (Intel Xeon).", "r²SCAN single point, 5 runs (12 atoms): from 11 s (168 k-points, light settings) to 25 s (420 k-points) on 4 vCPUs (AMD EPYC), summing to 81 s.", "r²SCAN single point, 3 runs: from 24 s (12 atoms, 600 k-points) to 2.9 min (60 atoms, 120 k-points) on 16 vCPUs (AMD EPYC), summing to 3.9 min.", "r²SCAN relaxation, 2 runs (6 steps): 13 s (12 atoms, 192 k-points) and 2.4 min (60 atoms, 48 k-points) on 16 vCPUs (AMD EPYC).", "r²SCAN single point with band energies, 2 runs (12 atoms, 240 k-points): 7 s (bands at 212 k-points) and 22 s (bands at 643 k-points) on 16 vCPUs (AMD EPYC).", "r²SCAN single point with band energies, 2 runs (12 atoms, 240 k-points): 23 s (bands at 37 k-points) and 28 s (bands at 27 k-points) on 4 vCPUs (AMD EPYC).", "The learned potential PET-MAD, relaxations of the shaken end members, with the choice of their supercell, 2 runs: 29 s (60 atoms) and 56 s (120 atoms) on 4 vCPUs (AMD EPYC).", "HSE06 single point with band energies, 2 runs (12 atoms, bands at 9 k-points): 24 s (108 k-points) and 57 s (72 k-points) on 16 vCPUs (AMD EPYC).", "icet and the learned potential PET-MAD, search for a special quasirandom structure, and its relaxation to start DFT from (60 atoms): 28 s on 4 vCPUs (AMD EPYC).", "Together these used 2.6 vCPU-hours and 3 s of an H100.", "Its runs, timed or not, include those on its pure end members."]}}